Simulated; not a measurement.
{"formula": "CeFe4P12", "space_group": "Im-3", "property": "the elastic constants, and the bulk, shear and Young's moduli", "method": {"name": "small strains, starting from the crystal as relaxed in BEEF-vdW", "program": "VASP 6.6.1", "run_in": "BEEF-vdW", "as_run": ["VASP strained the relaxed crystal, in BEEF-vdW."], "in_general": "The cell is strained slightly along each independent direction, its atoms are relaxed, and the elastic constants are read from the stresses, in the ground state's own method and magnetic order. The moduli are Hill's means for a dense polycrystal at 0 K. They say how a perfect crystal gives at first, and nothing of when it yields or breaks. Our DFT code, VASP or ABINIT gives the forces and stresses, and our own scripts fit the constants to them. Outside our DFT code they also relax the atoms, and they correct VASP's stress for its cutoff."}, "notes": ["VASP strained the relaxed crystal, in BEEF-vdW."], "structure": {"cell": {"a": 7.799}, "sites": [["Ce", "2a", 0, 0, 0], ["Fe", "8c", 0.25, 0.25, 0.25], ["P", "24g", 0, 0.1504, 0.3518]], "relaxed_in": "BEEF-vdW", "starting_structure": "a calculated one from the Materials Project"}, "values": {"bulk_modulus_in_GPa": 153, "shear_modulus_in_GPa": 131, "Young's_modulus_in_GPa": 306}, "notes_on_the_results": {"notes": ["Elastic constants in GPa (atoms relaxed under strains of about 1%): C₁₁ = 339, C₁₂ = 59.5, C₄₄ = 126.", "A polycrystal, by Hill's mean: bulk modulus 153 GPa, shear modulus 131 GPa, Young's modulus 306 GPa, Poisson's ratio 0.17."]}, "run_times": {"this_calculation": ["The learned potential PET-OMat, finite-difference Hessian to precondition DFT's relaxation, 2 runs (17 atoms): 9 s each on 4 vCPUs (Intel Xeon).", "VASP, BEEF-vdW relaxation in a fixed cell for the elastic constants, 2 runs (17 atoms, 9×9×9 k-mesh, 3 steps): 67 to 92 min each on 32 vCPUs.", "Together these used 85 vCPU-hours."]}}